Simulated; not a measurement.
{"formula": "Rb3AsSe4", "space_group": "Pnma", "property": "electric field gradients and quadrupole couplings", "method": {"name": "r²SCAN+rVV10", "program": "dft", "known_error": "In our tests on 74 crystals, 83 quadrupole couplings of various elements lay typically 10% from the measured ones, and within 25% four times in five, though small ones can be far off."}, "notes": ["The gradients are for atoms at rest. Vzz is the tensor's principal value of largest size. A coupling is the size of eQVzz/h, for the isotope's tabulated quadrupole moment Q (Stone, IAEA, INDC(NDS)-0833, 2021). A site's number counts its element's sites in the structure's order.", "The remaining notes are on the crystal's structure and ground state.", "The gap in r²SCAN+rVV10 is typically 20 to 30% too narrow, by our tests."], "caution": "Some of these results are doubtful; see the notes after them.", "structure": {"cell": {"a": 9.631, "b": 11.319, "c": 9.927}, "sites": [["Rb", "4c", 0.1479, 0.25, 0.0902], ["Rb", "8d", 0.0505, 0.5423, 0.305], ["As", "4c", 0.2265, 0.25, 0.5254], ["Se", "4c", 0.0098, 0.25, 0.4185], ["Se", "4c", 0.1948, 0.25, 0.7568], ["Se", "8d", 0.1537, 0.5793, 0.9664]], "relaxed_in": "r²SCAN+rVV10", "starting_structure": "a calculated one from the Materials Project"}, "values": {"sites": {"Rb1": {"Vzz_1e21_V_per_m2": -2.61, "asymmetry": 0.8, "isotope": "87Rb", "quadrupole_coupling_size_MHz": 8.43, "highest_NQR_line_MHz": 4.64}, "Rb2": {"Vzz_1e21_V_per_m2": 3.4, "asymmetry": 0.57, "isotope": "87Rb", "quadrupole_coupling_size_MHz": 11.0, "highest_NQR_line_MHz": 5.77}, "As": {"Vzz_1e21_V_per_m2": 2.07, "asymmetry": 0.88, "Vzz_axis": "at 57° to its shortest bond (to Se)", "isotope": "75As", "quadrupole_coupling_size_MHz": 15.6, "highest_NQR_line_MHz": 8.74}, "Se1": {"Vzz_1e21_V_per_m2": 49.3, "asymmetry": 0.0}, "Se2": {"Vzz_1e21_V_per_m2": 51.7, "asymmetry": 0.0}, "Se3": {"Vzz_1e21_V_per_m2": 52.5, "asymmetry": 0.04}}}, "ground_state": {"method": "r²SCAN+rVV10", "program": "dft", "energy_above_hull_meV_per_atom": 0, "magnetic_order": "none"}, "notes_on_the_results": {"notes": ["By Löwdin's projections, As's p orbital along the axis of Vzz holds 0.95 electrons, and the two across it 0.96 each on average. These counts move charge from anions to cations, so they compare only between sites with like neighbours, and to about 0.03 electron. In our tests an imbalance of under 0.2 electron followed the gradient poorly.", "Where the asymmetry is near 1, Vzz's sign and axis say little."]}, "run_times": {"this_property": ["r²SCAN+rVV10 single point with electric field gradients (32 atoms, 36 k-points): 26 s on 16 vCPUs (AMD EPYC).", "r²SCAN+rVV10 single point (32 atoms, 36 k-points): 41 s on 16 vCPUs (AMD EPYC).", "Together these used 18 vCPU-minutes."]}}